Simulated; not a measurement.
{"formula": "Zn2Sn2AsP3", "space_group": "C2", "property": "doping limits", "method": {"name": "r²SCAN supercells of the charged native defects, at one k-point, corrected for their size, and set against HSE06's band edges", "program": "VASP 6.6.1, with our DFT code for the band edges and the permittivity, and pydefect 0.10.1 for the correction", "known_error": "Where two crystals' limits differed by 0.75 eV or more, the one with the lower value had reached the higher measured carrier density in 26 of 26 p-type pairs, mostly against three oxides, and 36 of 47 n-type ones, and in wide gaps the limits can be too hopeful by 0.7 eV or more."}, "notes": ["The limits are from vacancies of Zn, Sn, As and P; interstitial Zn, Sn, As and P; the antisites P on Zn, P on Sn, As on Zn, As on Sn, Zn on P, Zn on As, Sn on Zn, Zn on Sn, Sn on P and Sn on As. Net charges are in brackets, with any spin. With its electrons paired, each is taken at its usual charges, or, if it has none, at growing charges of both signs, up to one that is too great for it, and beyond 4 only as far as its ions' full charges lead. Unpaired electrons are tried where one of those states has a level for them. A listed state needn't be the defect's stable one anywhere in the gap, and at a high charge may include carriers that the host traps beside it. The supercell has 48 atoms, and its images lie 10.7 Å apart. There, at one mean-value k-point, away from Γ, VASP relaxed 134 defect structures with PBEsol, and then, with r²SCAN, each defect's best at each charge that it held. A relaxation stops, often at its first step in the second functional, once it is predicted to gain under 4 meV more in the first or 8 meV in the second, and that gain is counted. One that runs out of steps may have up to 50 meV left. The size correction (after Kumagai and Oba) uses a static permittivity of 13.2 to 13.7 by axis.", "A limit is the Fermi level at which the first of these native defects costs nothing, and says nothing of whether a dopant dissolves or is shallow."], "caution": "Some of these results are doubtful; see the notes after them.", "structure": {"cell": {"a": 12.781, "b": 5.695, "c": 5.71, "beta": 116.55}, "sites": [["Zn", "4c", 0.1293, 0, 0.8695], ["Sn", "4c", 0.1256, 0.512, 0.379], ["As", "2a", 0, 0.229, 0], ["P", "2b", 0, 0.7797, 0.5], ["P", "4c", 0.2501, 0.2582, 0.7693]], "relaxed_in": "r²SCAN", "starting_structure": "a calculated one from the Open Quantum Materials Database"}, "values": {"host_band_gap_eV": 1.39, "p_type_limit_above_valence_band_eV": -0.06, "n_type_limit_below_conduction_band_eV": 0.11, "growth_for_these_limits": "the best for each doping"}, "ground_state": {"method": "r²SCAN", "program": "our DFT code", "energy_above_hull_meV_per_atom": 3, "magnetic_order": "none"}, "notes_on_the_results": {"notes": ["Aligned by the mean electrostatic potential, HSE06's valence-band top lies 0.24 eV below r²SCAN's, and its conduction-band bottom 0.16 eV above r²SCAN's, whose gap is 0.99 eV with the supercell's settings. These values leave out spin–orbit coupling, which narrows the ground state's gap by 0.04 eV. The chemical potentials are bounded by the crystal's competing phases, calculated in our DFT code with r²SCAN at 0 K. Any lower form of its own formula is ignored. These energies put the crystal 3 meV per atom above its competing phases of other formulas, which is within the functional's error, so it is taken as level with them, which narrows the chemical potentials' range or fixes them.", "p-type limit: −0.06 eV, counted from the valence-band top into the gap, and so inside the band. Only with the Fermi level there would Sn on Zn (2+) cost nothing. By HSE06's edges that is too near the edge to tell whether p-type doping is hindered. This is with chemical potentials, counted from the elements at 0 K, of −0.19 eV for Zn, −0.11 eV for Sn, −0.37 eV for As and −0.40 eV for P, in equilibrium with solid ZnSnAs₂ from the Materials Project, solid ZnSnP₂ from the Materials Project, solid ZnP₂ from the Materials Project and solid Zn₃P₂ from the Materials Project.", "In that growth, with the Fermi level at the valence-band top, the formation energies, in the order in which the donors would pin it, are 0.13 eV for Sn on Zn (2+), 0.87 eV for interstitial Zn (2+), 1.81 eV for P on Zn (3+), 1.90 eV for Zn on As (3+), 1.95 eV for As on Zn (3+), 2.10 eV for Zn on P (3+), 1.50 eV for Zn on As (2+, spin 1/2), 0.76 eV for the As vacancy (+), 1.55 eV for Zn on P (2+, spin 1/2), 0.81 eV for P on Sn (+), 0.88 eV for the P vacancy (+), 0.94 eV for As on Sn (+), 1.92 eV for As on Zn (2+, spin 1/2), 1.03 eV for Zn on P (+), 3.11 eV for interstitial As (3+), 2.11 eV for P on Zn (2+, spin 1/2), 4.38 eV for interstitial Sn (4+), 3.67 eV for interstitial P (3+), 1.31 eV for Zn on As (+), 1.34 eV for Sn on Zn (+, spin 1/2), 2.76 eV for interstitial Sn (2+), 2.92 eV for interstitial P (2+, spin 1/2), 3.02 eV for interstitial As (2+, spin 1/2), 1.77 eV for interstitial Zn (+, spin 1/2), 2.24 eV for As on Zn (+), 2.53 eV for interstitial P (+), 2.63 eV for P on Zn (+), 2.86 eV for interstitial As (+) and 3.82 eV for interstitial Sn (+, spin 1/2). Where a defect costs more at a greater charge, by these energies it never takes that charge with the Fermi level in the gap. Sn on Zn (2+) has 3 P at 2.52 Å and 1 As at 2.59 Å, where Zn had 3 P at 2.38 Å and 1 As at 2.47 Å.", "n-type limit: 0.11 eV, counted from the conduction-band bottom into the gap. With the Fermi level there, Zn on Sn (2−) costs nothing. By HSE06's edges that is too near the edge to tell whether n-type doping is hindered. This is with chemical potentials, counted from the elements at 0 K, of −0.84 eV for Zn, −0.11 eV for Sn, −0.05 eV for As and −0.08 eV for P, in equilibrium with solid ZnSnAs₂ from the Materials Project, solid ZnSnP₂ from the Materials Project, solid ZnP₂ from the Materials Project and solid SnAs (structure by analogy). The limit depends on how stable solid SnAs really is, for which only a predicted structure was used.", "In that growth, with the Fermi level at the conduction-band bottom, the formation energies, in the order in which the acceptors would pin it, are −0.22 eV for Zn on Sn (2−), 0.37 eV for the Zn vacancy (2−), 2.29 eV for the Sn vacancy (4−), 2.00 eV for the P vacancy (3−), 2.20 eV for the As vacancy (3−), 2.24 eV for the Sn vacancy (3−, spin 1/2), 3.17 eV for the As vacancy (4−, spin 1/2), 0.97 eV for Sn on As (−), 2.99 eV for Zn on As (3−), 1.00 eV for Sn on P (−), 1.00 eV for the P vacancy (−), 3.03 eV for Zn on P (3−), 1.17 eV for the As vacancy (−), 2.54 eV for Zn on P (2−, spin 1/2), 2.59 eV for Zn on As (2−, spin 1/2), 4.70 eV for interstitial As (3−), 4.75 eV for interstitial P (3−), 3.66 eV for interstitial P (2−, spin 1/2), 2.38 eV for Zn on P (−), 2.53 eV for Zn on As (−), 2.55 eV for interstitial P (−) and 2.89 eV for interstitial As (−). Where a defect costs more at a greater charge, by these energies it never takes that charge with the Fermi level in the gap. Zn on Sn (2−) has 3 P at 2.38 Å and 1 As at 2.48 Å, where Sn had 3 P at 2.53 Å and 1 As at 2.60 Å.", "The P vacancy (3+), the P vacancy (2+), the As vacancy (3+), the As vacancy (2+), interstitial Sn (3+), Zn on P (5+), Zn on P (4+), Zn on As (5+) and Zn on As (4+) are left out, since each doesn't hold that charge here, and takes electrons from the valence band or from distant atoms. The P vacancy (2−), the As vacancy (2−) and interstitial As (2−) are left out, since each doesn't hold that charge here, and gives electrons to the conduction band or to distant atoms. Whether a defect holds a charge was tested only in PBEsol or r²SCAN, so a state that is left out might be held with the Fermi level between r²SCAN's band edge and HSE06's. Both limits lie beyond r²SCAN's own band edges, so such a state could pin the Fermi level sooner. A hole or an electron in a wide orbital that is made of a band's own states is taken to move with that band's edge from r²SCAN to HSE06. The formation energies above include that change, which is 0.49 eV for interstitial P (3+), 0.24 eV for interstitial P (2+, spin 1/2), 0.49 eV for interstitial Sn (4+), 0.49 eV for Zn on P (3+), 0.24 eV for Zn on P (2+, spin 1/2), 0.49 eV for Zn on As (3+), 0.24 eV for Zn on As (2+, spin 1/2), 0.16 eV for the As vacancy (4−, spin 1/2), 0.31 eV for interstitial P (3−) and 0.16 eV for interstitial P (2−, spin 1/2).", "The remaining notes are on the crystal's structure and ground state.", "At its size, the gap in r²SCAN is typically 20 to 40% too narrow, by our tests, and can be under half the real one."]}, "run_times": {"this_property": ["Our DFT code, r²SCAN single point (8 atoms, 48 k-points): 13 s on 4 vCPUs (Intel Xeon Platinum 8488C).", "Our DFT code, HSE06 single point with band energies (8 atoms, 75 k-points, bands at 3 k-points): 86 s on 16 vCPUs (Intel Xeon).", "Our DFT code, r²SCAN single point with band energies (8 atoms, 5×5×5 k-mesh, bands at 4 k-points): 14 s on 4 vCPUs (Intel Xeon).", "Our DFT code, r²SCAN DFPT Γ-point phonons, permittivity and Born charges with their ground state (8 atoms, 128 k-points, 9×9×9 k-mesh for the density and further k-points of its own for the field's response): 2.2 min on 16 vCPUs (AMD EPYC).", "pydefect, finite-size charge corrections, 188 runs: 1 to 3 s each on 4 vCPUs, summing to 6.6 min.", "Its runs, timed or not, include those on the perfect crystal, and any on an element, but not those behind its hull of competing phases."]}}